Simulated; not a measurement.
{"formula": "BaNb2O6", "space_group": "Pbam", "property": "core-level binding energy in X-ray photoemission", "of": {"line": "O 1s"}, "method": {"name": "HSE06 without the valence electrons' spin–orbit coupling, with a core electron taken out of one atom in a supercell of 72 atoms, and the valence electrons relaxed (ΔSCF)", "program": "dft", "known_error": "In our tests without moments, this calculation in HSE06 missed 25 measured lines of B to Ti by 0.45 eV on average, mostly on the low side."}, "notes": ["The hole leaves the supercell charged. The DFT code adds 0.42 eV for its periodic images, with the electrons' permittivity of 4.3 to 5.6 that it gives in r²SCAN.", "Counted from the valence band's top, an energy tells as much of that top as of the atom's charge, and a spectrum that is counted from the Fermi level would lie higher.", "The sites of O are numbered as the structure lists them, and a value without a site is the mean over its atoms.", "The energies are the calculation's own, with no measured line to set their scale. In the supercell, the DFT code's search for a lower state of the electrons was off. Satellites, vibrations and surfaces are left out.", "The remaining notes are on the crystal's structure and ground state.", "A measured crystal that otherwise matches it is reported with a distortion to a lower symmetry, which the calculated one lacks.", "In a wide-gap oxide of Ti, V, Nb, Ta, Mo or W, the gap in r²SCAN is typically 0 to 15% below the measured edge of absorption, by our tests."], "structure": {"cell": {"a": 6.13, "b": 10.47, "c": 3.897}, "sites": [["Ba", "2a", 0, 0, 0], ["Nb", "4h", 0.0447, 0.3483, 0.5], ["O", "4g", 0.0925, 0.3483, 0], ["O", "4h", 0.1136, 0.8048, 0.5], ["O", "4h", 0.1955, 0.5397, 0.5]], "relaxed_in": "r²SCAN", "starting_structure": "a measured one from the Crystallography Open Database"}, "values": {"binding_energy_from_the_valence_band_top_eV": 526.53, "binding_energy_from_the_valence_band_top_by_site_eV": {"O1": 526.33, "O2": 526.68, "O3": 526.59}, "counted_from": "the valence band's top"}, "ground_state": {"method": "r²SCAN", "program": "dft", "energy_above_hull_meV_per_atom": 0, "magnetic_order": "none"}, "notes_on_the_results": {"notes": ["The same calculation in plain r²SCAN gives a mean of 527.90 eV. Part of that difference is the core's own, and alike in all of the element's crystals.", "The remaining notes are on the crystal's structure and ground state.", "The crystal's relaxation began in space group P2_1/c with 18 atoms in the primitive cell, and ended within 0.03 Å of the higher symmetry of space group Pbam."]}, "run_times": {"this_property": ["HSE06 single point (18 atoms, 16 k-points): 9 s on 16 vCPUs (AMD EPYC).", "r²SCAN DFPT permittivity and Born charges with their ground state (18 atoms, 36 k-points, 36-point k-mesh for the density and further k-points of its own for the field's response): 19 s on 16 vCPUs (AMD EPYC).", "pydefect, image-charge correction: 2 s on 4 vCPUs (Intel Xeon).", "HSE06 ΔSCF core-level binding energy from a ground state and a spin-polarised core-hole run, 3 runs (72 atoms, 4 k-points): 13 to 15 min each on 32 vCPUs (AMD EPYC), summing to 41 min.", "r²SCAN single point (18 atoms, 16 k-points): 8 s on 4 vCPUs (AMD EPYC).", "r²SCAN ΔSCF core-level binding energy from a ground state and a spin-polarised core-hole run, 3 runs (72 atoms, 4 k-points): 54 to 57 s each on 16 vCPUs (AMD EPYC), summing to 2.8 min.", "Together these used 23 vCPU-hours."]}}